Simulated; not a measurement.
{"formula": "KY2CuS4", "space_group": "Cmcm", "property": "relaxed structure and formation energy", "method": {"name": "r²SCAN", "program": "dft", "known_error": "On compounds other than oxides and halides in our tests, it missed measured formation enthalpies by 0.06 eV per atom and volumes by 1.6% on average. Its competing phases and elements may have used one too. Put on one zero, their energies agreed within 0.13 meV per atom in nine of ten, but about one magnetic run in fifty ended in another state."}, "notes": ["A learned potential took the relaxation's first steps, and DFT finished it. No distortion of lower symmetry was looked for, except any that an order of spins or orbitals brings, so the crystal may be unstable against one.", "The hull is built from a list of measured and predicted phases of these elements, in the same method. Most of those were relaxed by a learned potential and then loosely by DFT, which in a few left the potential's cell as it was.", "In our tests the cohesive energies of 22 transition metals missed by 0.4 eV per atom on average, and a compound carries its elements' errors in proportion.", "A label such as S1 counts that element's sites, in the structure's order.", "The formation energy is relative to bcc K, hcp Y (ferromagnetic in r²SCAN, unlike the real metal; the moments lower that metal by about 40 meV per Y atom), fcc Cu and orthorhombic S₈.", "Our list of phases has no other structure of this formula, so none was compared.", "r²SCAN puts Cu's and Ag's filled d levels too high, so such a compound's gap is typically 0.6 to 1.1 eV too narrow, and can close."], "values": {"formation_energy_eV_per_atom": -1.931, "energy_above_hull_meV_per_atom": 0, "cohesive_energy_eV_per_atom": 5.03, "band_gap_eV": 1.19, "gap_is_direct": false, "least_direct_gap_eV": 1.29, "density_g_per_cm3": 3.73, "volume_Å3_per_atom": 22.74, "magnetic_order": "none", "dimensions_of_bonding": 3, "is_polar": false, "nearest_neighbours_Å": {"Cu–S": 2.32, "Y–S": 2.71, "K–S": 3.11}, "neighbours": {"K": "8 S (2 at 3.11, 4 at 3.23 and 2 at 3.72 Å) and 3 Cu (2 at 3.65 and 1 at 3.66 Å) [1 more S at 4.33 Å]", "Y": "6 S (3 at 2.71, 1 at 2.76 and 2 at 2.81 Å) and 2 Cu at 3.26 Å [YS₆ octahedron, angles 84 to 95°]", "Cu": "4 S (2 at 2.32 and 2 at 2.34 Å) and 4 Y at 3.26 Å [CuS₄ tetrahedron, angles 108 to 115°]", "S1": "4 Y at 2.81 Å and 2 K at 3.72 Å", "S2": "2 Cu at 2.34 Å (115° apart), 2 Y at 2.71 Å and 2 K at 3.11 Å", "S3": "1 Cu at 2.32 Å, 3 Y (2 at 2.71 and 1 at 2.76 Å) and 2 K at 3.23 Å"}, "shortest_distances_of_other_pairs_Å": {"K–K": 3.95, "Y–Y": 3.95, "Cu–Cu": 3.95}, "lowest_mixture_of_other_formulas": [{"formula": "K2Y4Cu4S9", "space_group": "C2/m", "share_of_atoms": 0.594, "formation_energy_eV_per_atom": -1.657, "structure_is_by_analogy": true}, {"formula": "KYS2", "space_group": "R-3m", "share_of_atoms": 0.25, "formation_energy_eV_per_atom": -2.189, "structure_is_from": "the Materials Project"}, {"formula": "Y2S3", "space_group": "Ia-3", "share_of_atoms": 0.156, "formation_energy_eV_per_atom": -2.408, "structure_is_by_analogy": true}], "energy_above_that_mixture_meV_per_atom": -23}, "measured": ["Measured at an unlisted temperature: a = 3.947 Å, b = 13.345 Å and c = 13.668 Å (Yao et al., Journal of Solid State Chemistry 176, 5, 2003; COD 1533259). The relaxed volume is 1.1% larger. In the measured cell, the relaxed fractional coordinates put every atom within 0.03 Å of its measured place.", "Measured: volume 22.50 Å³/atom (diffraction)."], "structure": {"cell": {"a": 3.951, "b": 13.459, "c": 13.687}, "sites": [["K", "4c", 0, 0.1089, 0.25], ["Y", "8f", 0, 0.3655, 0.0627], ["Cu", "4c", 0, 0.8371, 0.25], ["S", "4a", 0, 0, 0], ["S", "4c", 0, 0.4304, 0.25], ["S", "8f", 0, 0.2631, 0.6117]], "relaxed_in": "r²SCAN", "before_relaxation": {"source": "a measured one from the Crystallography Open Database", "space_group": "Cmcm", "cell": {"a": 3.947, "b": 13.345, "c": 13.668}, "sites": [["K", "4c", 0, 0.1101, 0.25], ["Y", "8f", 0, 0.3658, 0.0632], ["Cu", "4c", 0, 0.8374, 0.25], ["S", "4a", 0, 0, 0], ["S", "4c", 0, 0.4325, 0.25], ["S", "8f", 0, 0.2642, 0.6107]]}}, "notes_on_the_results": {"notes": ["Through its 6 S, Y shares edges with 5 Y and 2 Cu, and corners with 3 Y (Y–S–Y 142 to 180°) and 1 Cu. Through its 4 S, Cu shares edges with 4 Y, and corners with 2 Y and 2 Cu (Cu–S–Cu 115°). That count leaves out K.", "The Y₂S₃ in the mixture lies 9 meV per atom below a measured form, which is in space group P2_1/m (COD 4030479).", "The relaxed crystal is itself among the listed phases, one from the Materials Project, and the Materials Project or the COD lists a sample in its space group.", "No moments survive from a start with parallel spins.", "The band gap is indirect, from Γ to the zone-boundary point k = (0, 1, 0). The least direct gap lies at the zone-boundary point k = (0, 1, 0). Here k is in the reciprocal axes of the conventional cell."]}, "run_times": {"relaxation_and_ground_state": ["r²SCAN single point (16 atoms, 24 k-points, spin-polarised): 17 s on 4 vCPUs (AMD EPYC).", "r²SCAN single point (16 atoms, 180 k-points): 10 s on 16 vCPUs (AMD EPYC).", "r²SCAN relaxation (16 atoms, 24 k-points, 4 steps): 15 s on 4 vCPUs (AMD EPYC).", "r²SCAN single point with band energies (16 atoms, 24 k-points, bands at 82 k-points): 9 s on 16 vCPUs (AMD EPYC).", "r²SCAN single point with band energies, 2 runs (16 atoms, 24 k-points): 12 s (bands at 21 k-points) and 12 s (bands at 10 k-points) on 4 vCPUs (AMD EPYC).", "Together these used 8.8 vCPU-minutes."]}}